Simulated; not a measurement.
{"formula": "FeB2", "space_group": "Pnma", "property": "surface energy and band edges", "of": {"face": "(0 1 0)", "termination": "B, with Fe at 0.87 Å beneath it as cut"}, "method": {"name": "r²SCAN on a slab, with HSE06 for the band edges that are marked so", "program": "dft", "known_error": "In our tests on ten faces, ionisation energies were on average 0.4 eV off in HSE06 and 0.8 in r²SCAN, and up to 1.1 and 1.7 too low (MgO), and seven faces' affinities 0.3 and 0.4 eV off on average, and up to 0.9 and 1.2; the surface energy is untested."}, "notes": ["The slab has no spin, so any moment that Fe would take up at the face is left out.", "The band edges given are the crystal's own.", "Broken B–B bonds may be left dangling, and a face that rebonds can have a far lower energy and other band edges.", "The surface stress is rough: in our test on one face of a metal, it went from 0.8 to 1.9 N/m with the mesh and the thickness.", "The cut breaks 45.0 Fe–B (2.01 to 2.16 Å) and 11.2 B–B (1.86 Å) bonds per nm², besides 11.2 Fe–Fe (2.57 Å) contacts, for the two new faces together.", "The slab is bare and stoichiometric. A learned potential (PET-OMat) chose its cut and starting positions, from which r²SCAN relaxed it, with its middle held. A reconstruction may have been missed.", "The remaining notes are on the crystal's structure and ground state.", "r²SCAN puts the magnetic metals Cr, Fe and Co too low in energy beside many of their compounds, so one that has been made can seem unstable, most of all where that element is among its competing phases.", "In an intermetallic compound, boride, carbide or silicide of a transition metal, the gap in r²SCAN can be too wide as well as too narrow."], "caution": "Some of these results are doubtful; see the notes after them.", "structure": {"cell": {"a": 4.788, "b": 4.775, "c": 3.714}, "sites": [["Fe", "4c", 0.0194, 0.25, 0.1248], ["B", "8d", 0.1615, 0.0687, 0.607]], "relaxed_in": "r²SCAN", "starting_structure": "a calculated one from the Materials Project", "slab": {"atoms": 60, "thickness_A": 23.9, "surface_cell": {"a": 3.71, "b": 4.79, "gamma": 90.0}}}, "values": {"surface_energy_J_per_m2": 3.93, "ionisation_energy_eV": 5.63, "electron_affinity_eV": 5.09, "ionisation_energy_hse06_eV": 6.08, "electron_affinity_hse06_eV": 4.9, "work_function_eV": 5.54, "gap_at_face_eV": 0.0, "tensile_surface_stress_averaged_over_directions_N_per_m": -0.9, "outer_atoms_move_out_from_slab_middle_A": {"B": -0.48}}, "ground_state": {"method": "r²SCAN", "program": "dft", "energy_above_hull_meV_per_atom": 40, "magnetic_order": "none"}, "notes_on_the_results": {"notes": ["Relaxing forms new B–B bonds of 1.82 Å in place of severed ones.", "It moves B atoms by up to 1.5 Å, so the values are of a face that has rearranged, and may no longer end as it was cut.", "The face has states of its own at the Fermi level. Moments or a larger reconstruction could open a gap and lower the energy.", "The band edges in HSE06 rest on its gap for the crystal, of 1.18 eV. If this gap lies between the filled and the empty d levels of Fe, HSE06 may overstate it, since in pyrite it sets such levels over 1 eV farther apart than GW does (Zhang and Jiang, 2021, Front. Chem. 9, 747972).", "HSE06 was run on a mesh that is coarse for a slab with no gap, so its band edges are less sure."]}, "run_times": {"this_property": ["The learned potential PET-OMat, first guess at the structure, which DFT may not use (12 atoms): 8 s on 4 vCPUs (Intel Xeon).", "The learned potential PET-OMat, screening and relaxations of candidate slabs, 4 runs (at most 128 atoms): from 56 s (1 face) to 6.5 min (15 faces) on 16 vCPUs, summing to 10 min.", "r²SCAN relaxation in a fixed cell, 10 runs (cell with vacuum): from 15 s (36 atoms, 30 k-points, 5 steps) to 2.8 min (72 atoms, 60 k-points, 3 steps) on 16 vCPUs (Intel Xeon), summing to 10 min.", "r²SCAN single point, 11 runs: from 10 s (48 atoms, 18 k-points, cell with vacuum) to 2.6 min (60 atoms, 180 k-points, cell with vacuum) on 16 vCPUs, summing to 14 min.", "r²SCAN single point (36 atoms, 30 k-points, cell with vacuum): 56 s on 4 vCPUs (Intel Xeon).", "r²SCAN single point, 2 runs (12 atoms): 29 s (2,520 k-points) and 35 s (2,400 k-points) on 4 vCPUs (Intel Xeon 6975P-C).", "r²SCAN single point (48 atoms, 120 k-points, cell with vacuum): 4 s on one H100 GPU.", "HSE06 single point with band energies (12 atoms, 250 k-points, bands at 6 k-points): 22 s on 16 vCPUs (AMD EPYC).", "r²SCAN single point with band energies (12 atoms, 250 k-points, bands at 1 k-point): 10 s on 4 vCPUs (Intel Xeon).", "r²SCAN single point with band energies, 2 runs (72 atoms, 120 k-points, bands at 35 k-points, cell with vacuum): 2.8 to 4.3 min each on 16 vCPUs (Intel Xeon).", "HSE06 single point, 4 runs (cell with vacuum): from 2.2 min (48 atoms, 18 k-points) to 2.5 min (36 atoms, 30 k-points) on 16 vCPUs (Intel Xeon), summing to 9.6 min.", "r²SCAN relaxation in a fixed cell (48 atoms, 24 k-points, cell with vacuum, 7 steps): 20 s on 16 vCPUs (AMD EPYC).", "r²SCAN relaxation in a fixed cell (48 atoms, 60 k-points, cell with vacuum, 4 steps): 4 s on one H100 GPU.", "Together these used 14 vCPU-hours and 8 s of an H100.", "These runs were for 4 cuts of its faces together."]}}